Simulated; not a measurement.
{"formula": "Sc8Si3Te4S", "space_group": "R-3m", "property": "Bader charges", "method": {"name": "r²SCAN, with Bader's analysis of the density", "program": "our DFT code", "known_error": "In our tests on over 100 crystals, our DFT code's and VASP's mean charges of an element differed by 0.01 e in the median, and by about 0.3 e at most, in perchlorates, where our DFT code's match a calculation with all the electrons."}, "notes": ["A Bader charge is not an oxidation state: in a salt it's usually smaller, and in an alloy it also counts how the atoms share the space.", "Our own script averages the atoms' charges, and gives any maximum of the density on a bond between two like atoms of a non-metal or metalloid to those atoms.", "Electrons between the atoms, as in an electride, count as an atom's unless the density has a maximum there.", "The values leave out spin–orbit coupling."], "values": {"mean_charges_e": {"Sc": 1.59, "Si": -1.99, "Te": -1.31, "S": -1.55}, "mean_basin_volumes_Å3": {"Sc": 11.8, "Si": 31.4, "Te": 36.6, "S": 27.7}}, "structure": {"cell": {"a": 7.929, "c": 19.992}, "sites": [["Sc", "6c", 0, 0, 0.2391], ["Sc", "18h", 0.1647, 0.8353, 0.0957], ["Si", "9d", 0.5, 0, 0.5], ["Te", "3a", 0, 0, 0], ["Te", "9e", 0.5, 0, 0], ["S", "3b", 0, 0, 0.5]], "relaxed_in": "r²SCAN", "starting_structure": "a calculated one from the Alexandria database"}, "ground_state": {"method": "r²SCAN", "program": "our DFT code", "energy_above_hull_meV_per_atom": 18, "magnetic_order": "none"}, "run_times": {"this_property": ["Our DFT code, r²SCAN single point with Bader charges (16 atoms, 700 k-points): 25 s on 16 vCPUs (AMD EPYC)."]}}